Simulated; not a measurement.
{"formula": "Cu2SnS3", "space_group": "Cc", "property": "Seebeck coefficient against doping and temperature", "of": {"carriers": "electrons"}, "method": {"name": "Boltzmann equation at a constant relaxation time, on HSE06's bands with spin–orbit coupling, as our own script fitted them to its levels and r²SCAN's", "program": "The DFT code and BoltzTraP2 26.3.1", "known_error": "In our tests on five undoped semimetals at 300 K, it had the wrong sign in two, and missed the measured coefficients by 8 to 79 μV/K, while it gave another, Fe₂VAl, a false gap of about 1 eV. In later tests with the DFT code on ScAs and WSi₂, whose bands overlap by over 1 eV, it had the right signs, and missed their small coefficients by up to 7 μV/K. In our tests on 16 doped crystals with gaps under 1 eV in r²SCAN, it missed 66 measured coefficients by 20 μV/K in the median, and nine in ten by under 70."}, "notes": ["BoltzTraP2 interpolated the bands from 419 k-points that symmetry leaves distinct, and misses further points near the edges by about 3 meV.", "The undoped values hang on the gap, and the coefficient above all on the assumption that electrons and holes have the same relaxation time. At 300 and 600 K they hold only for a perfect crystal, since a real one's defects can outnumber so few carriers. At 300 K the coefficient can be tens of μV/K off, since the sums count no state over 18 kT from the Fermi level.", "Each mass is that of one parabolic band with as many electrons and the same conductivity or Seebeck coefficient. Those are of the electrons alone, and count the undoped crystal's own among them.", "The values without an axis are for grains of all orientations side by side. In so low a symmetry the axes are the conductivity's principal ones, which are found anew at each doping and temperature.", "While one sign of carrier conducts, the coefficient depends on how the relaxation time changes with energy, and not on its length. The second set of values has scattering in proportion to the density of states, which in doped crystals missed measurements by more, nearly always falling short, and sometimes had the wrong sign.", "Doping only moves the Fermi level in the static crystal's bands, which is crude at 10²¹ per cm³. Phonon drag and polarons are left out, and whether the crystal can be so doped or so heated isn't calculated.", "The remaining notes are on the crystal's structure and ground state.", "r²SCAN puts Cu's and Ag's filled d levels too high, so such a compound's gap is typically 0.6 to 1.1 eV too narrow, and can close."], "caution": "Some of these results are doubtful; see the notes after them.", "structure": {"cell": {"a": 6.642, "b": 11.503, "c": 6.664, "beta": 109.65}, "sites": [["Cu", "4a", 0, 0.0816, 0], ["Cu", "4a", 0.0091, 0.2478, 0.4991], ["Sn", "4a", 0.0205, 0.4071, 0.0164], ["S", "4a", 0.3707, 0.0904, 0.1166], ["S", "4a", 0.3752, 0.2608, 0.6348], ["S", "4a", 0.4056, 0.4154, 0.135]], "relaxed_in": "r²SCAN", "starting_structure": "a measured one from the Crystallography Open Database"}, "values": {"net_doping_per_cm3": [1e+18, 1e+19, 1e+20, 1e+21], "seebeck_coefficient_microvolt_per_K": {"300 K": [-221, -85, -28, null], "600 K": [-323, -155, -63, null], "900 K": [-257, -213, -106, null]}, "seebeck_coefficient_with_scattering_by_density_of_states_microvolt_per_K": {"300 K": [-158, -36, 5, null], "600 K": [-248, -83, 7, null], "900 K": [-267, -128, -4, null]}, "seebeck_coefficient_by_axis_microvolt_per_K": {"best conducting": {"300 K": [-213, -85, -30, null], "600 K": [-319, -155, -72, null], "900 K": [-208, -218, -126, null]}, "second": {"300 K": [-223, -83, -28, null], "600 K": [-322, -152, -59, null], "900 K": [-281, -207, -96, null]}, "third": {"300 K": [-228, -88, -25, null], "600 K": [-330, -158, -54, null], "900 K": [-290, -214, -89, null]}}, "conductivity_over_relaxation_time_1e18_per_ohm_m_s": {"300 K": [0.21, 1.6, 9.0, null], "600 K": [0.17, 1.5, 8.6, null], "900 K": [0.24, 1.2, 7.7, null]}, "conductivity_over_relaxation_time_by_axis_1e18_per_ohm_m_s": {"best conducting": {"300 K": [0.23, 1.7, 9.8, null], "600 K": [0.18, 1.5, 9.4, null], "900 K": [0.27, 1.3, 8.8, null]}, "second": {"300 K": [0.21, 1.6, 8.6, null], "600 K": [0.17, 1.5, 8.1, null], "900 K": [0.23, 1.2, 7.2, null]}, "third": {"300 K": [0.18, 1.5, 8.6, null], "600 K": [0.15, 1.4, 8.1, null], "900 K": [0.22, 1.2, 7.1, null]}}, "undoped_seebeck_coefficient_microvolt_per_K": {"300 K": -600, "600 K": -278, "900 K": -170}, "undoped_seebeck_coefficient_with_scattering_by_density_of_states_microvolt_per_K": {"300 K": -945, "600 K": -463, "900 K": -301}, "undoped_seebeck_coefficient_by_axis_microvolt_per_K": {"best conducting": {"300 K": -341, "600 K": -130, "900 K": -76}, "second": {"300 K": -792, "600 K": -375, "900 K": -225}, "third": {"300 K": -814, "600 K": -390, "900 K": -240}}, "undoped_conductivity_over_relaxation_time_1e18_per_ohm_m_s": {"300 K": 1.9e-05, "600 K": 0.015, "900 K": 0.17}, "undoped_conductivity_over_relaxation_time_by_axis_1e18_per_ohm_m_s": {"best conducting": {"300 K": 2.5e-05, "600 K": 0.018, "900 K": 0.21}, "second": {"300 K": 1.7e-05, "600 K": 0.014, "900 K": 0.16}, "third": {"300 K": 1.5e-05, "600 K": 0.012, "900 K": 0.15}}, "undoped_carriers_of_each_sign_per_cm3": {"300 K": 72000000000000.0, "600 K": 7e+16, "900 K": 1e+18}, "fermi_level_above_the_conduction_band_bottom_eV": {"300 K": [0.01, 0.12, 0.38, null], "600 K": [-0.06, 0.09, 0.36, null], "900 K": [-0.12, 0.04, 0.32, null]}, "conductivity_mass_in_electron_masses": {"300 K": [0.14, 0.17, 0.31, null], "600 K": [0.17, 0.19, 0.33, null], "900 K": [0.21, 0.23, 0.37, null]}, "seebeck_mass_in_electron_masses": {"300 K": [0.11, 0.14, 0.2, null], "600 K": [0.13, 0.15, 0.23, null], "900 K": [0.16, 0.17, 0.28, null]}, "highest_power_factor_over_relaxation_time_1e10_W_per_m_K2_s": {"300 K": 1.2, "600 K": 6.0, "900 K": 15}, "doping_at_that_power_factor_per_cm3": {"300 K": 4e+18, "600 K": 2e+20, "900 K": 3e+20}, "seebeck_coefficient_at_that_power_factor_microvolt_per_K": {"300 K": -122, "600 K": -65, "900 K": -97}, "with_a_coefficient_of_at_least_100_microvolt_per_K": {"highest_power_factor_over_relaxation_time_1e10_W_per_m_K2_s": {"600 K": 3.6, "900 K": 9.9}, "doping_at_that_power_factor_per_cm3": {"600 K": 2e+19, "900 K": 1e+20}, "seebeck_coefficient_at_that_power_factor_microvolt_per_K": {"600 K": -128, "900 K": -100}}, "gap_of_these_bands_eV": 0.57}, "ground_state": {"method": "r²SCAN", "program": "dft", "energy_above_hull_meV_per_atom": 19, "magnetic_order": "none"}, "notes_on_the_results": {"notes": ["The bands are r²SCAN's, corrected by a fit to HSE06's own levels at 64 k-points. Near the edges the fit misses a point that is left out of it by about 21 meV, on average.", "The bands have a gap of 0.57 eV, against next to no gap or overlap in r²SCAN with spin–orbit coupling.", "Within 0.3 eV of their bottom, the conduction bands have minima at Γ (one valley). Near the valence band's top the fit misses one of HSE06's own levels by 50 meV.", "If the real crystal has a gap, even HSE06 may leave it too narrow or closed, since the structure was relaxed without one, which can move the bonds that set it.", "The undoped crystal's own electrons and holes change the coefficient by 10 μV/K or more up to 10¹⁸ per cm³ at 900 K, and the second set's often at heavier doping and lower temperature too. Those values hang on the gap, and on giving electrons and holes the same relaxation time.", "A null Seebeck coefficient at one doping is where the Fermi level would lie over 0.5 eV beyond the gap, which wasn't calculated.", "The highest power factor is sought among the dopings of 10¹⁷ to 10²¹ per cm³ that give the coefficient the carriers' own sign, and leave the Fermi level within 0.5 eV of the gap. At 600 and 900 K it is still rising at one of those limits. At 600 and 900 K its coefficient is under 100 μV/K in size, so the carriers' own conduction of heat would leave a poor thermoelectric."]}, "run_times": {"this_property": ["r²SCAN+SOC single point with band energies, 9 runs (12 atoms, 240 k-points): from 1.9 min (bands at 6 k-points) to 7.8 min (bands at 99 k-points) on 16 vCPUs, summing to 33 min.", "Gaussian-process model of a hybrid's correction to the bands, 5 runs: 3 to 4 s each on 4 vCPUs (Intel Xeon), summing to 16 s.", "HSE06+SOC single point with band energies, 5 runs (12 atoms, 3×3×3 k-mesh, light settings): from 9.0 min to 12 min (both of those: bands at 12 k-points) on 16 vCPUs (AMD EPYC), summing to 53 min.", "BoltzTraP2, band interpolation and Boltzmann transport (12 atoms, 14 bands, 419 irreducible k-points): 26 s on 4 vCPUs (Intel Xeon).", "BoltzTraP2, band interpolation and search for valleys (12 atoms, 14 bands, 419 irreducible k-points): 22 s on 4 vCPUs (Intel Xeon).", "Together these used 23 vCPU-hours."]}}